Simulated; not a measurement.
{"series": "Ni(CH3CH(CH2)NC(CH3)NCH(CH3)CH3)(iPr-amd)* (iPr-amd is N,N'-diisopropylacetamidinate, C8H17N2), on the clean faces of conductors", "what_changes": "the face", "about": "These values are gathered from the members' own records, and the series may have further members that aren't given here. A pair of members is compared in the methods that have both. The methods disagree on it if two put it in opposite orders, each by more than any stated margin, and it's otherwise too close to tell if one is within that margin. Signs are counted likewise. A percentage is null where the mean size is within the margin. Agreement between methods doesn't show that they're right.", "quantities": [{"quantity": "the energy of Ni(solid) + 16 CH4(g) + 4 NH3(g) → Ni(CH3CH(CH2)NC(CH3)NCH(CH3)CH3)(iPr-amd)* + 21.5 H2(g), in eV", "methods_and_checks": ["Plane-wave PAW DFT. rev-vdW-DF2 made the structures and vibrations, from starts that learned potentials proposed, and r²SCAN+rVV10, optB88-vdW and RPBE are single points on those structures. optB88-vdW is close kin to rev-vdW-DF2, so their agreement shows little, and RPBE has no dispersion, so it binds large fragments too weakly. A star marks what is adsorbed. Each fragment is alone in its cell on a clean face, where a film that grows is crowded and rough. Energies are electronic, with no zero-point energy unless they say so. Against 9 binding energies of H, O and small molecules on Ru, Rh and Ir, derived from measurements, the mean absolute error was 0.33 eV (29% of the mean size) in rev-vdW-DF2, 0.49 (43%) in r²SCAN+rVV10, 0.33 (29%) in optB88-vdW and 0.29 (25%) in RPBE. In rev-vdW-DF2, all of them were too strong. RPBE's error is mostly that of NH₃ and two alkanes, which it binds too weakly or not at all. In rev-vdW-DF2, 7 differences between them of over 0.2 eV (0.61 on average) were 25% off, and 100% had the right sign. So rev-vdW-DF2 missed our pass mark (0.2 eV and 25%, with differences under 50% off and 85% right in sign). Trends between faces are barely tested. No measured case had a halogen, a precursor or a large ligand, or was on Mo or a compound. In all 26 whole reactions that were checked against tabulated enthalpies (of metal halides, carbonyls and RuO₄), all four methods put the way from the gaseous precursor to the film too far uphill, by a mean 1.6 to 1.9 eV a molecule (47% to 57% of the mean size). Their spread doesn't show this error, and how it's shared among the steps is unknown."], "members": [{"member": "NiAl(110)", "rev-vdW-DF2": 12.38, "r²SCAN+rVV10": 14.12, "optB88-vdW": 11.85, "RPBE": 19.54}, {"member": "NiSi(010)", "note": "It moves distant atoms of the slab by up to 0.42 Å, so its energy may include a change of the face itself. In DFT 2 of its 4 starts didn't stay whole, and the lowest of those became Ni(iPr-amd)* + CH3CH(CH2)NC(CH3)NCH(CH3)CH3*, so this minimum may be a high and short-lived one, whose energy is no guide to how strongly the face binds it. ", "rev-vdW-DF2": 10.25, "r²SCAN+rVV10": 11.59, "optB88-vdW": 9.9}]}]}